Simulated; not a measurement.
{"material": "amorphous Si₂N₂O", "defect": "Ge in place of Si", "method": "These results are calculated by density functional theory, in the hybrid HSE06 unless a key names another functional. The film is modelled by 6 periodic cells, with no surface, which were chosen from 32 for a low energy, a wide gap and few dangling bonds. First the learned potential PET-MAD-S 1.6 quenched 1 from the melt at about 60 K/ps, with springs to keep hot anions from pairing; learned NEP potentials quenched 5 from the melt at about 4 K/ps and a chosen density, with springs against gas molecules, and the learned PET-MAD-S 1.6 annealed those. r²SCAN then aged each by keeping whichever of over 100 local disturbances lowered it, and r²SCAN+rVV10 relaxed it to zero stress. Plain r²SCAN then relaxed its atoms once more. Each site is a random Si atom of a cell. The film only relaxes about the defect, and isn't melted or annealed with it, so an impurity that was there during growth may be bonded otherwise. Our plane-wave PAW DFT code relaxed each charge at fixed volume and spin, first in r²SCAN (500 eV) from distorted starts and from the neighbouring charges' structures, and then in HSE06 (450 eV) from the best of those, at the k-point (¼, ¼, ¼), with Γ too for the band edges. Spin–orbit coupling and zero-point motion are left out. Charged cells have Kumagai and Oba's correction, and vertical levels that of Gake et al., both in our own code, with the film's dielectric constants from perturbation theory in r²SCAN, at Γ in one to three of its cells.", "known_error": "In our tests, mostly on vacancies, H and main-group guests in oxides and nitrides, a site's thermodynamic level in HSE06 moved by 0.05 eV in VASP at the same structures (root mean square), by 0.2 in a cell four times as large, and by 0.2 with 60% more starts, which moved a mean of six sites by 0.1. Most hardly moved, and a few by 1 eV or more. Those starts moved HSE06's vertical levels by 0.4 eV, and formation energies in both HSE06 and r²SCAN by 0.2, apart from two sites in Si₃N₄. Where we compared them, HSE06's gaps of such cells lay from about 1.5 eV under measured ones (SiO₂ and AlN) to about 1 over (Nb₂O₅), so whether a level near an edge is in a real film's gap isn't settled.", "check_against_measurements": "We found no measured level of an identified defect in an amorphous nitride. In HSE06, eleven vertical levels in amorphous oxides were 0.9 eV from measured absorption, photoemission and detrapping energies (root mean square), which misses our bar of 0.6, though an absorption also has the attraction that these leave out. The error in a change was 1.2 eV, against 2.1 for predicting none. HSE06's thermodynamic levels in two silicate glasses failed against redox potentials in melts: under 80% of pairs were in order, and changes were worse than predicting none. A melt compensates each charge and these cells don't, and the errors follow the defect's charge, by about 1 eV for each unit.", "definitions": "A level is the Fermi level at which two relaxed charges are equal in energy, whatever barrier lies between them. A vertical level keeps the atoms of its first charge, and has no attraction between electron and hole. Each method's edges are its own highest filled and lowest empty levels of the same cell with nothing added. They can be tail states, and they and the film's own traps can lie on the miscoordinated atoms that a fast quench leaves. U is the level at which a charge gains an electron less that at which it loses one. It is given only at sites where every carrier is on or beside the defect, and the spin on the Ge changes in both steps with no bond between anions made or broken, so its mean needn't be the difference of the mean levels. A carrier counts as spread if under about half of it lies in a sphere of 15 atoms' volume. So small a cell can't hold a shallow, hydrogen-like state. A state with no unpaired electron is spin-restricted. Each method has its own state of each charge, which is the lowest that it found, except that one with a spread carrier has to be 0.7 eV lower to count, and one with a carrier trapped elsewhere 0.5 eV. Charges that weren't tried can be lower, as the film itself can trap further carriers. A bond is any contact within 0.45 Å of the covalent radii's sum that no third atom bridges at over 80°. Formation energies have the Fermi level at the method's own valence edge, and exchange atoms with Ge and Si. They leave out what the glass itself gained, where undoing the defect shows a gain. If the Ge held all the change, its formal valence would be the charge plus 4. An atom's spin or share is that in its Voronoi cell.", "charges_tried": ["+1", "0", "−1", "−2"], "site": "3 of 6", "place_angstrom": [6.26, 7.97, 1.94], "bonds_of_the_Si_that_was_there_in_r2scan": "O at 1.62, N at 1.69, N at 1.71, N at 1.72 Å", "the_host_cells_atoms_by_number_of_bonds_in_r2scan": {"N": {"2": 1, "3": 42, "4": 1}, "O": {"2": 22}, "Si": {"4": 44}}, "structure_before_relaxing_made_from_the_r2scan_host": {"lattice_angstrom": [[10.882, 0.043, 0.028], [0.043, 10.531, -0.112], [0.028, -0.112, 10.928]], "positions_angstrom": {"N1": [3.54, 1.75, 7.59], "N2": [4.37, 1.35, 4.31], "N3": [6.91, 5.54, 5.62], "N4": [8.77, 7.48, 9.7], "N5": [7.25, 0.51, 3.97], "N6": [9.35, 7.92, 1.51], "N7": [2.83, 6.59, 3.69], "N8": [6.58, 8.0, 3.61], "N9": [4.87, 3.47, 5.88], "N10": [1.33, 0.74, 10.61], "N11": [2.66, 8.43, 6.0], "N12": [3.5, 10.51, 1.54], "N13": [9.22, 5.3, 0.28], "N14": [0.47, 10.29, 5.78], "N15": [8.69, 10.05, 10.65], "N16": [6.85, 6.48, 1.31], "N17": [10.92, 7.11, 3.71], "N18": [3.89, 5.09, 1.37], "N19": [2.04, 6.16, 10.32], "N20": [1.95, 9.88, 8.11], "N21": [6.34, 1.31, 6.62], "N22": [5.47, 5.63, 9.98], "N23": [1.88, 7.98, 1.6], "N24": [10.77, 5.55, 8.6], "N25": [2.93, 4.0, 3.85], "N26": [4.69, 7.68, 1.34], "N27": [8.09, 1.67, 8.77], "N28": [4.8, 7.43, 5.56], "N29": [6.72, 2.89, 4.08], "N30": [7.58, 9.65, 8.17], "N31": [2.05, 2.85, 5.73], "N32": [10.25, -0.04, 8.55], "N33": [5.35, 5.42, 3.75], "N34": [8.02, 5.11, 8.52], "N35": [9.54, 5.86, 6.01], "N36": [0.86, 2.49, 1.92], "N37": [0.3, 8.65, 10.29], "N38": [3.69, 9.12, 3.49], "N39": [1.55, 3.73, 10.6], "N40": [7.3, 3.44, 10.73], "N41": [10.88, 4.27, 4.09], "N42": [4.73, 9.72, 7.41], "N43": [5.84, 3.13, 8.7], "N44": [8.96, 3.05, 2.29], "O45": [6.29, 0.71, 10.39], "O46": [0.34, 7.77, 7.07], "O47": [1.95, 0.72, 3.89], "O48": [6.03, 8.27, 9.91], "O49": [2.86, 8.91, 10.51], "O50": [10.34, 1.63, 4.09], "O51": [3.95, 7.26, 8.25], "O52": [1.28, 5.48, 6.0], "O53": [9.19, 1.22, 6.46], "O54": [0.64, 2.01, 7.7], "O55": [7.22, 1.41, 1.57], "O56": [8.78, 5.78, 3.1], "O57": [8.95, 8.87, 4.18], "O58": [8.04, 3.49, 6.53], "O59": [10.03, 2.57, 10.71], "O60": [1.28, 5.42, 1.89], "O61": [6.84, 9.31, 5.75], "O62": [6.55, 7.17, 7.9], "O63": [6.74, 9.43, 1.44], "O64": [3.84, 0.51, 9.84], "O65": [0.08, 9.72, 2.98], "O66": [2.2, 4.15, 8.12], "Si67": [9.97, 5.73, 4.25], "Si68": [1.35, 4.88, 9.32], "Si69": [1.69, 7.78, 10.83], "Si70": [1.44, 6.79, 2.74], "Si71": [4.1, 8.18, 6.9], "Si72": [7.39, 8.16, 8.93], "Si73": [6.05, 1.45, 4.75], "Si74": [8.14, 5.13, 6.73], "Si75": [8.88, 3.58, 0.58], "Si76": [2.27, 5.05, 0.65], "Si77": [10.57, 2.9, 3.01], "Si78": [2.83, 0.15, 0.1], "Si79": [5.19, 6.1, 0.76], "Si80": [2.08, 2.7, 7.38], "Si81": [3.43, 8.73, 1.81], "Si82": [6.05, 4.27, 4.82], "Si83": [6.04, 6.73, 4.68], "Si84": [7.97, 2.02, 7.12], "Si85": [0.76, 10.09, 9.39], "Si86": [3.78, 5.25, 3.12], "Si87": [1.28, 9.05, 6.69], "Si88": [0.08, 6.16, 6.92], "Si89": [3.43, 7.88, 4.6], "Si90": [3.47, 0.17, 8.29], "Si91": [5.33, 7.04, 9.05], "Si92": [7.73, 2.02, 2.98], "Si93": [10.62, 0.82, 7.11], "Si94": [6.78, 2.12, 9.77], "Si95": [1.5, 4.24, 4.89], "Si96": [6.36, 10.09, 7.05], "Si97": [6.67, 4.49, 9.46], "Si98": [7.17, 0.12, 0.64], "Si99": [3.39, 0.25, 3.37], "Si100": [0.43, 0.3, 4.22], "Si101": [3.54, 2.79, 4.89], "Si102": [10.03, 8.44, 3.06], "Si103": [8.55, 6.32, 1.54], "Si104": [0.7, 2.42, 0.31], "Si105": [5.05, 2.54, 7.3], "Si106": [9.27, 5.8, 9.52], "Si107": [8.68, 0.1, 9.11], "Si108": [9.56, 8.53, 10.86], "Si109": [7.42, 9.37, 4.25], "Ge110": [6.26, 7.97, 1.94]}}, "gap_in_hse06_ev": 4.23, "gap_in_r2scan_ev": 3.28, "levels": [{"charges": "+1/0", "above_valence_edge_in_hse06_ev": 0.38, "below_conduction_edge_in_hse06_ev": 3.86, "above_valence_edge_in_r2scan_ev": -0.22, "notes_on_hse06": ["Here a carrier lies mainly on the film's atoms beyond the defect's first neighbours at charge +1, in a trap that the film has anyway or that the defect made."]}, {"charges": "0/−1", "above_valence_edge_in_hse06_ev": 3.87, "below_conduction_edge_in_hse06_ev": 0.36, "above_valence_edge_in_r2scan_ev": 3.11}, {"charges": "−1/−2", "above_valence_edge_in_hse06_ev": 2.03, "below_conduction_edge_in_hse06_ev": 2.2, "above_valence_edge_in_r2scan_ev": 1.36, "notes_on_hse06": ["Here a carrier lies mainly on the film's atoms beyond the defect's first neighbours at charge −2, in a trap that the film has anyway or that the defect made."]}, {"charges": "0/−2", "above_valence_edge_in_hse06_ev": 2.95, "below_conduction_edge_in_hse06_ev": 1.28, "above_valence_edge_in_r2scan_ev": 2.24, "notes_on_hse06": ["Here a carrier lies mainly on the film's atoms beyond the defect's first neighbours at charge −2, in a trap that the film has anyway or that the defect made."]}], "vertical_levels": [{"from_charge": "−1", "to_charge": "0", "above_valence_edge_in_hse06_ev": 1.83, "below_conduction_edge_in_hse06_ev": 2.4}, {"from_charge": "−1", "to_charge": "−2", "above_valence_edge_in_hse06_ev": 4.92, "below_conduction_edge_in_hse06_ev": -0.68, "notes_on_hse06": ["Here it lies within the conduction band."]}], "states_in_hse06": [{"charge": "+1", "unpaired_electrons": 1, "carriers": "some trapped elsewhere in the film", "lowest_of_the_charges_tried_at_fermi_levels": "below 0.38 eV", "formation_energy_in_r2scan_ev": 3.56, "correction_included_in_hse06_ev": 0.35, "bonds_of_the_added_Ge": "O at 1.72, N at 1.77, N at 1.80, N at 1.82 Å", "atoms_with_most_spin": [{"atom": "N36", "spin": 0.84, "from_the_added_atom_angstrom": 7.4, "bonds": "Si at 1.72, Si at 1.72 Å"}], "unpaired_electrons_tried_in_either_method": [1], "starts": {"HSE06": 3, "r²SCAN": 8}, "largest_force_ev_per_angstrom": 0.026}, {"charge": "0", "unpaired_electrons": 0, "lowest_of_the_charges_tried_at_fermi_levels": "above 0.38 eV and below 2.95 eV", "formation_energy_in_r2scan_ev": 3.34, "bonds_of_the_added_Ge": "O at 1.72, N at 1.78, N at 1.80, N at 1.82 Å", "unpaired_electrons_tried_in_either_method": [0], "starts": {"HSE06": 1, "r²SCAN": 13}, "largest_force_ev_per_angstrom": 0.014}, {"charge": "−1", "unpaired_electrons": 1, "carriers": "on or beside the defect", "formation_energy_in_r2scan_ev": 6.45, "correction_included_in_hse06_ev": 0.2, "bonds_of_the_added_Ge": "O at 1.85, N at 1.87, N at 1.88, N at 2.01 Å", "atoms_with_most_spin": [{"atom": "Ge110", "spin": 0.44}, {"atom": "N16", "spin": 0.15, "from_the_added_atom_angstrom": 2.0, "bonds": "Si at 1.69, Si at 1.72, Ge at 2.01 Å"}, {"atom": "O63", "spin": 0.15, "from_the_added_atom_angstrom": 1.8, "bonds": "Si at 1.57, Ge at 1.85 Å"}], "other_minima": [{"uncorrected_energy_over_this_in_hse06_ev": -0.36, "unpaired_electrons": 1, "carriers": "some trapped elsewhere in the film"}], "unpaired_electrons_tried_in_either_method": [1], "starts": {"HSE06": 2, "r²SCAN": 12}, "largest_force_ev_per_angstrom": 0.015, "relaxed_positions_of_atoms_that_moved_over_0.15_angstrom": {"N16": [6.83, 6.15, 1.33], "O55": [7.33, 1.57, 1.49], "O63": [6.2, 9.9, 1.51], "Si98": [7.03, 0.23, 0.65], "Ge110": [6.45, 8.08, 1.73]}}, {"charge": "−2", "unpaired_electrons": 0, "carriers": "some trapped elsewhere in the film", "lowest_of_the_charges_tried_at_fermi_levels": "above 2.95 eV", "formation_energy_in_r2scan_ev": 7.81, "correction_included_in_hse06_ev": 0.92, "bonds_of_the_added_Ge": "O at 1.74, N at 1.79, N at 1.82, N at 1.84 Å", "shortest_new_or_shortened_unbridged_contacts_between_the_films_cations": ["Si77–Si92 at 2.30 Å"], "trapped_pairs": [{"what": "a pair of electrons", "mainly_on": [{"atom": "N36", "share": 0.28, "from_the_added_atom_angstrom": 7.1, "bonds": "Si at 1.62, Si at 1.64 Å"}, {"atom": "Si92", "share": 0.16, "from_the_added_atom_angstrom": 5.6, "bonds": "O at 1.66, N at 1.70, N at 1.78, Si at 2.30 Å"}, {"atom": "N44", "share": 0.15, "from_the_added_atom_angstrom": 4.4, "bonds": "Si at 1.68, Si at 1.70, Si at 1.78 Å"}, {"atom": "Si77", "share": 0.12, "from_the_added_atom_angstrom": 6.8, "bonds": "N at 1.64, O at 1.65, N at 1.79, Si at 2.30 Å"}]}], "unpaired_electrons_tried_in_either_method": [0, 2], "starts": {"HSE06": 1, "r²SCAN": 29}, "largest_force_ev_per_angstrom": 0.025, "relaxed_positions_of_atoms_that_moved_over_0.15_angstrom": {"N2": [4.4, 1.42, 4.19], "N4": [8.74, 7.61, 9.63], "N5": [6.99, 0.19, 3.96], "N13": [9.31, 5.47, 0.06], "N30": [7.48, 9.77, 8.29], "N34": [7.98, 5.25, 8.41], "N36": [0.51, 2.37, 2.01], "N40": [7.3, 3.6, 10.49], "N44": [8.39, 4.12, 1.86], "O45": [6.42, 0.99, 10.69], "O47": [2.03, 0.57, 3.95], "O50": [10.65, 1.64, 4.49], "O55": [7.87, 1.56, 1.78], "O56": [8.74, 6.03, 3.32], "O61": [6.97, 9.1, 5.94], "O63": [6.73, 9.65, 1.41], "Si73": [6.12, 1.4, 4.51], "Si75": [8.84, 3.83, 0.27], "Si77": [10.43, 2.77, 3.32], "Si92": [8.18, 2.77, 2.87], "Si97": [6.61, 4.57, 9.28], "Si98": [7.41, 0.35, 0.84], "Si100": [0.52, 0.2, 4.31], "Si103": [8.47, 5.89, 1.64], "Si104": [0.57, 2.41, 0.39], "Si106": [9.24, 5.96, 9.41], "Si109": [7.4, 9.24, 4.39]}}]}